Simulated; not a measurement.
{"formula": "Mn2FeF8", "space_group": "I-42m", "property": "plasma frequency and Fermi velocity", "method": {"name": "r²SCAN+U (U = 1.7 eV on Mn and 2.5 eV on Fe)", "program": "The DFT code and BoltzTraP2 26.3.1", "known_error": "In our tests on 28 metals, its plasma frequencies missed the measured ones by 13% in the median and were mostly too high, most of all in the magnets Fe and FeSn, at 1.7 and 2.6 times the measured."}, "notes": ["BoltzTraP2 interpolated the bands from 399 irreducible k-points. The sums over the Fermi surface are at 300 K, without spin–orbit coupling. The plasma frequency is Drude's, unscreened. All electrons are taken to have one mean free path λ, which isn't calculated. Correlations that make electrons heavier are left out.", "These figures depend on the U, and this method can leave a real Mott insulator metallic.", "These are the figures of the magnetic order that is given, and can change much with that order.", "The remaining notes are on the crystal's structure and ground state.", "r²SCAN+U can choose the wrong magnetic order, or give one to a crystal that really has none."], "caution": "Some of these results are doubtful; see the notes after them.", "values": {"plasma_frequency_eV": 1.37, "rms_fermi_velocity_1e5_m_per_s": 2.34, "resistivity_times_mean_free_path_1e-16_ohm_m2": 62.3, "lowest_plasma_frequency_eV": 0.17, "highest_plasma_frequency_eV": 1.67, "resistivity_times_mean_free_path_along_best_axis_1e-16_ohm_m2": 41.8, "resistivity_times_mean_free_path_along_worst_axis_1e-16_ohm_m2": null, "spin_polarisation_of_current_percent": 100}, "structure": {"cell": {"a": 4.714, "c": 11.125}, "sites": [["Mn", "4e", 0, 0, 0.3243], ["Fe", "2a", 0, 0, 0], ["F", "8i", 0.2086, 0.2086, 0.185], ["F", "8i", 0.2372, 0.2372, 0.4385]], "relaxed_in": "r²SCAN+U (U = 1.7 eV on Mn and 2.5 eV on Fe)", "starting_structure": "a calculated one from the Open Quantum Materials Database"}, "ground_state": {"method": "r²SCAN+U", "program": "dft", "energy_above_hull_meV_per_atom": 66, "magnetic_order": "ferrimagnetic", "kind_of_order_is_decided_in_this_method": false}, "notes_on_the_results": {"notes": ["The plasma frequency is 1.67 eV in the ab plane and 0.17 along c, with a root mean square of 1.37.", "The resistivity times λ is 41.8 × 10⁻¹⁶ Ω m² in the ab plane and 4100 along c, with a harmonic mean of 62.3. A product of over 999 isn't given as a value, since it is only rough, and the k-mesh's noise can make it far too low.", "The mean plasma frequency is 1.37 eV for the majority spin and 0.00 eV for the minority spin, which add in squares. In these sums the two spins have 0.15 and 0.00 states per eV and atom. With one relaxation time, the current's spin polarisation is 100%, in favour of the majority spin.", "A plasma frequency under 0.2 eV may be mostly the k-mesh's noise.", "The remaining notes are on the crystal's structure and ground state.", "The ground state's Fermi level lies about 0.5 eV below a gap of about 0.9 eV, with 1 hole between them for every 11 atoms.", "The crystal comes out as a metal with its U, which suits insulators: a U favours moments, and an order of charges or orbitals that would open a gap can be missed."]}, "run_times": {"this_property": ["r²SCAN+U single point with band energies, 5 runs (11 atoms, 864 k-points, spin-polarised): from 18 s (bands at 66 k-points) to 34 s (bands at 320 k-points) on 16 vCPUs (AMD EPYC), summing to 2.2 min.", "BoltzTraP2, band interpolation and Boltzmann transport, 3 runs (11 atoms, 2 bands): from 3 s (66 irreducible k-points) to 4 s (399 irreducible k-points) on 4 vCPUs (AMD EPYC), summing to 10 s.", "Together these used 36 vCPU-minutes."]}}